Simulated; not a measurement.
{"formula": "Ti3Ni12Ga", "space_group": "P-6m2", "property": "electric field gradients and quadrupole couplings", "method": {"name": "r²SCAN", "program": "our DFT code", "known_error": "In our tests on 74 crystals, none a known magnet or with a U, 83 quadrupole couplings lay typically 10% from the measured ones, but small ones can be far off, and in four salts with nearly degenerate d orbitals Fe's Mössbauer splittings were mostly 1.6 to 3 times too large."}, "notes": ["The gradients are for atoms at rest. Vzz is the tensor's principal value of largest size. A coupling is the size of eQVzz/h, for the isotope's tabulated quadrupole moment Q (Stone, IAEA, INDC(NDS)-0833, 2021). A site's number counts its element's sites in the structure's order.", "The gradients are those of the magnetic state, whose order, uneven filling of the orbitals or slight distortion can give a site a gradient or an asymmetry that the structure's symmetry forbids. Where it makes a site's atoms differ, the largest is given. An NQR line leaves out the hyperfine field of that order, which would split it."], "caution": "Some of these results are doubtful; see the notes after them.", "values": {"sites": {"Ti1": {"Vzz_1e21_V_per_m2": -1.11, "asymmetry": 0.0, "isotope": "49Ti", "quadrupole_coupling_size_MHz": 6.61, "highest_NQR_line_MHz": 1.42}, "Ti2": {"Vzz_1e21_V_per_m2": -0.68, "asymmetry": 0.0, "isotope": "49Ti", "quadrupole_coupling_size_MHz": 4.08, "highest_NQR_line_MHz": 0.875}, "Ni1": {"Vzz_1e21_V_per_m2": 1.97, "asymmetry": 0.71, "isotope": "61Ni", "quadrupole_coupling_size_MHz": 7.7, "highest_NQR_line_MHz": 4.16}, "Ni2": {"Vzz_1e21_V_per_m2": -1.42, "asymmetry": 0.3, "isotope": "61Ni", "quadrupole_coupling_size_MHz": 5.56, "highest_NQR_line_MHz": 2.82}, "Ni3": {"Vzz_1e21_V_per_m2": -3.94, "asymmetry": 0.7, "isotope": "61Ni", "quadrupole_coupling_size_MHz": 15.4, "highest_NQR_line_MHz": 8.31}, "Ga": {"Vzz_1e21_V_per_m2": 0.28, "asymmetry": 0.0, "Vzz_axis": "along c", "isotope": "69Ga", "quadrupole_coupling_size_MHz": 1.17, "highest_NQR_line_MHz": 0.585}}}, "structure": {"cell": {"a": 5.041, "c": 8.211}, "sites": [["Ti", "1a", 0, 0, 0], ["Ti", "2h", "1/3", "2/3", 0.2463], ["Ni", "3j", 0.5063, 0.4937, 0], ["Ni", "3k", 0.1616, 0.8384, 0.5], ["Ni", "6n", 0.8335, 0.1665, 0.2504], ["Ga", "1f", "2/3", "1/3", 0.5]], "relaxed_in": "r²SCAN", "starting_structure": "a calculated one, made by putting other elements into a structure from the Materials Project or the Crystallography Open Database and relaxing it with the learned potential PET-OMat"}, "ground_state": {"method": "r²SCAN", "program": "our DFT code", "energy_above_hull_meV_per_atom": 10, "magnetic_order": "ferromagnetic", "kind_of_order_is_decided_in_this_method": false}, "notes_on_the_results": {"notes": ["By Löwdin's projections, Ga's p orbital along the axis of Vzz holds 0.93 electrons, and the two across it 0.93 each on average. These counts move charge from anions to cations, so they compare only between sites with like neighbours, and to about 0.03 electron. In our tests an imbalance of under 0.2 electron followed the gradient poorly.", "The gradient at Ni1, Ni2 and Ni3 is less sure than the known error says. In our repeats of gradients over 0.3 × 10²¹ V/m² that passed our other checks, our DFT code's and VASP's sizes differed by over a quarter at 17 of 48 sites of Ni and 12 of 44 of Ir, against 4% of all others.", "At Ti1, Ti2, Ni1, Ni2 and Ni3, a coarser mesh of k-points may change the gradient by up to a quarter, or by 0.04 × 10²¹ V/m² where it is small.", "The remaining notes are on the crystal's structure and ground state.", "Another structure of this formula, one from Alexandria in space group P4/mmm, lies 9 meV per atom below the crystal.", "The magnetic order is undecided, since no order with opposed spins was tried. DFT often gives a metal weak moments that the real one lacks, so this one's may not be real."]}, "run_times": {"this_property": ["Our DFT code, r²SCAN single point with electric field gradients, 2 runs (16 atoms, spin-polarised): 2.0 min (600 k-points) and 4.7 min (1,352 k-points) on 16 vCPUs (Intel Xeon).", "Our DFT code, r²SCAN single point (16 atoms, 600 k-points, spin-polarised): 2.7 min on 16 vCPUs (Intel Xeon).", "Together these used 2.5 vCPU-hours."]}}